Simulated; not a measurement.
{"formula": "BaSeO4", "space_group": "I4_1/a", "property": "refractive index and optical absorption", "method": {"name": "r²SCAN by independent particles, moved to HSE06's gap, without excitons, local fields, phonons or spin–orbit coupling", "program": "dft", "known_error": "In our tests on 54 crystals with direct gaps over 1.2 eV, it missed the refractive index measured below the gap by 3% on average, while Abbe numbers were about a quarter too high, and absorption near the edge was often only half the measured."}, "notes": ["The remaining notes are on the crystal's structure and ground state.", "The gap in r²SCAN is typically 20 to 30% too narrow, by our tests."], "structure": {"origin_choice": 2, "cell": {"a": 5.418, "c": 12.989}, "sites": [["Ba", "4a", 0, 0.25, 0.125], ["Se", "4b", 0, 0.25, 0.625], ["O", "16f", 0.0879, 0.0135, 0.6956]], "relaxed_in": "r²SCAN", "starting_structure": "a calculated one from the Open Quantum Materials Database"}, "values": {"refractive_index_at_long_wavelengths": 1.73, "electronic_permittivity": 3.01, "refractive_index_at_589_nm": 1.75, "refractive_index_at_589_nm_by_polarisation": {"across c": 1.76, "along c": 1.75}, "birefringence_at_long_wavelengths": 0.01, "birefringence_at_589_nm": 0.01, "abbe_number": 57, "onset_of_direct_absorption_at_1_per_μm_eV": 6.5, "onset_above_band_gap_eV": 0.51, "onset_of_direct_absorption_at_10_per_μm_eV": 6.98, "direct_absorption_at_589_nm_per_μm": 0, "efficiency_of_an_ideal_solar_cell_0.5_μm_thick_by_direct_absorption_percent": 0.0}, "ground_state": {"method": "r²SCAN", "program": "dft", "energy_above_hull_meV_per_atom": 23, "magnetic_order": "none"}, "notes_on_the_results": {"notes": ["Every transition is moved up by 1.28 eV, which makes the least direct gap 6.13 eV, as in HSE06. The band gap in HSE06 is 5.98 eV, and without phonons nothing is absorbed between the two.", "The transition across r²SCAN's least direct gap, at Γ, is weak: its Kane energy 2|p|²/m is 0.33 eV, as a mean over polarisations (0.50 across c and 0.00 along c). That is summed over the 2 transitions within about 0.03 eV of the lowest. The first transition at that point whose mean Kane energy is 1 eV or more lies 0.68 eV higher.", "Direct absorption that is under 1 per μm, but can still matter in a thick piece, begins at the least direct gap of 6.13 eV.", "Some polarisation reaches 1 per μm at 6.37 eV, and at 6.71 eV all of them do, a spread of 0.34 eV. By axis, it is first reached at 6.37 eV across c and 6.71 eV along c.", "Up to 13 eV, the mean ε₂, smoothed by 0.1 eV, has peaks of 2.9 at 8.9 eV, 4.1 at 10.5 eV and 6.2 at 11.9 eV.", "The onsets share the error of HSE06's gap. In our tests on crystals other than halides to which it gave 4 to 6 eV, HSE06 missed 14 measured band gaps by 0.4 eV on average, nearly always too narrow, and 28 edges of absorption by as much, either way.", "The remaining notes are on the crystal's structure and ground state.", "The crystal lies 23 meV per atom above another structure of this formula, a measured one (COD 8102886) in space group Pnma."]}, "run_times": {"this_property": ["HSE06 single point with band energies (12 atoms, 32 k-points, bands at 3 k-points): 12 s on 16 vCPUs (AMD EPYC).", "r²SCAN single point with independent-particle optics (12 atoms, 75 k-points, 100 bands, k·p interpolation between the k-points): 31 s on 4 vCPUs (AMD EPYC).", "r²SCAN single point with independent-particle optics (12 atoms, 75 k-points, 1 k-point for the optics, 35 empty bands): 10 s on 4 vCPUs (AMD EPYC).", "Together these used 5.9 vCPU-minutes."]}}